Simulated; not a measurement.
{"formula": "Hf2Zr6Pd3Ag", "space_group": "P4/mmm", "property": "Bader charges", "method": {"name": "r²SCAN, with Bader's analysis of the density", "program": "our DFT code", "known_error": "In our tests on over 100 crystals, our DFT code's and VASP's mean charges of an element differed by 0.01 e in the median, and by about 0.3 e at most, in perchlorates, where our DFT code's match a calculation with all the electrons."}, "notes": ["A Bader charge is not an oxidation state: in a salt it's usually smaller, and in an alloy it also counts how the atoms share the space.", "Our own script averages the atoms' charges, and gives any maximum of the density on a bond between two like atoms of a non-metal or metalloid to those atoms.", "Electrons between the atoms, as in an electride, count as an atom's unless the density has a maximum there.", "The values leave out spin–orbit coupling."], "caution": "Some of these results are doubtful; see the notes after them.", "structure": {"cell": {"a": 3.3, "c": 22.213}, "sites": [["Hf", "2g", 0, 0, 0.3225], ["Zr", "2g", 0, 0, 0.1693], ["Zr", "2h", 0.5, 0.5, 0.0772], ["Zr", "2h", 0.5, 0.5, 0.4132], ["Pd", "1a", 0, 0, 0], ["Pd", "2h", 0.5, 0.5, 0.249], ["Ag", "1b", 0, 0, 0.5]], "relaxed_in": "r²SCAN", "starting_structure": "a calculated one, made by putting other elements into a structure from the Materials Project or the Crystallography Open Database and relaxing it with the learned potential PET-OMat"}, "values": {"mean_charges_e": {"Hf": null, "Zr": null, "Pd": -1.55, "Ag": -1.13}, "mean_basin_volumes_Å3": {"Hf": 17.9, "Zr": 17.9, "Pd": 23.1, "Ag": 24.2}, "electrons_outside_the_atoms_per_formula_unit": null}, "ground_state": {"method": "r²SCAN", "program": "our DFT code", "energy_above_hull_meV_per_atom": 0, "magnetic_order": "none"}, "notes_on_the_results": {"notes": ["The density has maxima away from the nuclei, whose 1.03 electrons per formula unit belong to no atom.", "Some are so faint that a small change of the density could remove them. Hf has +0.83 e with them and about +0.70 without and Zr has +0.86 e with them and about +0.73 without, so these charges are not settled.", "The basins leave out 2% of the cell, where the density is under 0.001 electrons per bohr³ or belongs to no atom."]}, "run_times": {"this_property": ["Our DFT code, r²SCAN single point with Bader charges (12 atoms, 484 k-points): 74 s on 4 vCPUs (AMD EPYC)."]}}